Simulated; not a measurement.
{"formula": "Ca6Bi2AsP", "space_group": "P2_1/c", "property": "point defect", "of": {"defect": "O on As's site"}, "method": {"name": "r²SCAN+rVV10 supercell at one k-point, searched from several starting structures in PBEsol, corrected for its size, and set against HSE06's band edges", "program": "VASP 6.6.1, with our DFT code for the band edges and the permittivity, and pydefect 0.10.1 for the correction"}, "notes": ["Charges from +1 to −1 were calculated, in a supercell of 60 atoms whose images lie 10.9 Å apart. There, at one mean-value k-point, away from Γ, VASP relaxed eleven defect structures with PBEsol, and then, with r²SCAN+rVV10, the best at each charge that the defect held. A relaxation stops, often at its first step in the second functional, once it is predicted to gain under 4 meV more in the first or 8 meV in the second, and that gain is counted. One that runs out of steps may have up to 50 meV left. The size correction (after Kumagai and Oba) uses a static permittivity of 17 to 25 by axis.", "O₂ is taken as no richer than at 1000 K and 1 bar, and all else is at 0 K.", "Only the nearest neighbours are listed, so longer bonds may be left out.", "The remaining notes are on the crystal's structure and ground state.", "Without spin–orbit coupling, the gap in r²SCAN+rVV10 of a compound of Pb, Bi or Po can be far wider than the real one, as it is in PbTe and Bi₂Te₃.", "With spin–orbit coupling a gap in r²SCAN+rVV10 is usually too narrow, so it needn't be nearer the real one than the gap without."], "caution": "Some of these results are doubtful; see the notes after them.", "values": {"host_band_gap_eV": 1.37, "stable_charges": [1, 0], "transition_levels": [{"charges": "+1/0", "above_valence_band_eV": 1.36, "below_conduction_band_eV": 0.01, "kind": "shallow donor"}], "formation_energy_with_fermi_level_at_valence_band_top_eV": {"+1": 0.62, "0": 1.98}, "formation_energy_with_fermi_level_in_mid_gap_eV": 1.3, "growth_for_these_energies": {"favours_the_defect": "most", "chemical_potentials_from_elements_at_0_K_eV": {"O": -5.84, "As": -1.76}, "in_equilibrium_with": ["the phases into which the crystal would decompose, in its place", "solid Ca₃As₂ from our own calculations", "solid Ca₃BiAs from Alexandria", "solid Ca₅Bi₂As (structure by analogy)", "solid Ca₄Bi₂O from the Materials Project"]}}, "structure": {"cell": {"a": 7.514, "b": 7.875, "c": 13.065, "beta": 125.12}, "sites": [["Ca", "4e", 0.1447, 0.0444, 0.2525], ["Ca", "4e", 0.2504, 0.6944, 0.054], ["Ca", "4e", 0.3635, 0.1993, 0.0547], ["Bi", "4e", 0.2678, 0.0653, 0.7499], ["As", "2a", 0, 0, 0], ["P", "2d", 0.5, 0, 0.5]], "relaxed_in": "r²SCAN+rVV10", "starting_structure": "a calculated one from the Alexandria database"}, "ground_state": {"method": "r²SCAN+rVV10", "program": "our DFT code", "energy_above_hull_meV_per_atom": 6, "magnetic_order": "none"}, "notes_on_the_results": {"notes": ["Aligned by the mean electrostatic potential, HSE06's valence-band top lies 0.14 eV below r²SCAN+rVV10's, and its conduction-band bottom 0.05 eV below r²SCAN+rVV10's, whose gap is 1.28 eV with the supercell's settings. These values leave out spin–orbit coupling, which narrows the ground state's gap by 0.28 eV. Unless it is said below, a deep level stays put while those edges move, so its depth changes by that edge's shift.", "The level (+1/0) is shallow: no deeper state of its electron was found by a search that began in PBEsol, and a hydrogen-like model with a calculated band mass of 0.26 free-electron masses binds it by under 0.01 eV.", "At a charge of +1, it has 6 Ca at 2.45 to 2.66 Å, where As had 6 Ca at 2.84 to 2.88 Å, and 2 Ca atoms have moved 0.7 Å off their sites.", "These energies put the crystal 6 meV per atom above its competing phases of other formulas, which is within the functional's error, so it is taken as level with them, which narrows the chemical potentials' range or fixes them.", "At a charge of −1 the extra electrons spread widely from each of the search's usual starting structures that settled in PBEsol, whose conduction band lies too low. So four distorted starting structures were relaxed again at a k-point where that band lies 0.09 eV higher. None gave a settled structure with those electrons localised in the gap. A DX centre isn't ruled out.", "With the Fermi level at the valence-band top, the formation energy is 4.45 eV at a charge of −1. By these runs that charge is never stable, and in a larger cell the defect may not keep it."], "on_the_method": {"known_error": "Twenty donors' levels were 0.15 eV from measured ones on average, but the seven deeper than 0.1 eV were 0.4 off and the worst 1.4; formation energies were 0.5 eV off for Schottky and Frenkel pairs, nearly all in halides, and a like calculation of neutral oxygen vacancies was 0.8 eV off."}}, "run_times": {"this_property": ["Our DFT code, r²SCAN single point (20 atoms, 18 k-points): 19 s on 4 vCPUs (AMD EPYC).", "Our DFT code, r²SCAN single point (20 atoms, 72 k-points): 20 s on 16 vCPUs (AMD EPYC).", "Our DFT code, r²SCAN single point with band energies (20 atoms, 18 k-points, bands at 53 k-points): 23 s on 16 vCPUs (AMD EPYC).", "Our DFT code, r²SCAN single point with band energies (20 atoms, 18 k-points, bands at 5 k-points): 26 s on 4 vCPUs (AMD EPYC).", "Our DFT code, HSE06 single point (20 atoms, 24 k-points): 3.4 min on 32 vCPUs (Intel Xeon).", "Our DFT code, r²SCAN single point with band energies (20 atoms, 36 k-points, bands at 4 k-points): 7 s on 16 vCPUs (AMD EPYC).", "Our DFT code, r²SCAN DFPT Γ-point phonons, permittivity and Born charges with their ground state (20 atoms, 36 k-points, further k-points of its own for the field's response): 4.8 min on 16 vCPUs (Intel Xeon).", "pydefect, finite-size charge corrections, 10 runs: 2 s each on 4 vCPUs, summing to 20 s.", "Its runs, timed or not, include those on the perfect crystal, and any on an element, but not those behind its hull of competing phases."]}}